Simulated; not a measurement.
{"material": "amorphous Ga₁₇Te₅₀S₃₃", "nominal_atomic_percent": {"Ga": 17.0, "S": 33.0, "Te": 50.0}, "how_its_cells_were_made": "A learned potential (a NEP) cooled 6 melts of about 100 atoms (starting temperature 1200 K) at 0.7 K/ps, under 0.3 GPa, and another, PET-MAD, annealed them. VASP, in r²SCAN+rVV10 without spin, then relaxed each glass's atoms and volume at 0 K. The melts were cooled under a load, which was chosen to bring six trial glasses near their measured densities. So fast a quench leaves more disorder than a real glass has, and the composition may really crystallise or unmix.", "caution": "Some of these results are doubtful; see the notes after them.", "cell": "Number 2 of 6. One cell's values scatter about the glass's.", "atoms_in_the_cell": {"Ga": 18, "S": 34, "Te": 52}, "structure": {"method": "A learned potential's quench, last relaxed in r²SCAN+rVV10 by our DFT code.", "cubic_cell_side_angstrom": 14.605, "positions_angstrom": {"Ga": [[6.38, 5.77, 6.6], [6.66, 0.56, 13.92], [5.31, 8.11, 4.34], [12.09, 5.26, 12.96], [8.45, 8.62, 6.31], [11.35, 14.54, 9.08], [2.2, 6.6, 10.31], [6.25, 3.39, 12.87], [8.32, 6.22, 3.44], [11.19, 2.98, 10.58], [5.22, 4.57, 9.95], [13.02, 2.35, 0.19], [9.97, 0.11, 12.5], [9.39, 11.55, 8.31], [9.61, 2.74, 13.89], [3.97, 6.43, 12.66], [5.59, 6.53, 0.84], [10.86, 4.39, 2.02]], "S": [[7.12, 4.49, 11.12], [5.31, 14.27, 0.9], [4.73, 7.31, 6.37], [7.3, 4.75, 4.82], [9.27, 2.84, 2.73], [1.75, 6.44, 12.51], [7.49, 2.63, 0.11], [10.31, 4.82, 14.39], [10.47, 13.33, 7.4], [5.34, 1.43, 12.29], [10.56, 2.11, 8.55], [9.34, 2.15, 11.7], [13.47, 0.66, 8.81], [4.28, 6.98, 2.62], [10.55, 7.79, 6.26], [12.89, 3.45, 2.18], [10.89, 13.37, 10.99], [11.07, 1.06, 14.48], [4.51, 6.75, 10.4], [8.23, 13.65, 13.41], [8.13, 10.81, 6.57], [5.08, 8.18, 13.82], [10.58, 6.2, 3.31], [11.07, 5.19, 10.93], [4.54, 10.22, 4.58], [5.57, 4.0, 7.77], [4.72, 4.79, 14.06], [11.07, 10.19, 9.0], [7.61, 7.22, 7.96], [3.49, 3.16, 10.53], [7.62, 8.31, 4.17], [7.73, 6.12, 1.2], [1.19, 8.18, 9.11], [13.74, 3.77, 13.19]], "Te": [[4.75, 0.29, 8.64], [5.83, 10.82, 8.58], [4.33, 4.21, 3.44], [3.95, 1.49, 4.44], [7.12, 8.06, 12.39], [13.43, 7.65, 1.39], [1.85, 6.9, 5.72], [4.15, 10.97, 2.28], [6.52, 0.05, 2.95], [0.43, 0.69, 0.4], [12.24, 0.73, 4.09], [5.24, 11.83, 12.62], [1.91, 12.18, 7.32], [3.73, 11.2, 10.34], [13.94, 11.76, 8.35], [13.71, 6.55, 5.28], [1.87, 4.2, 2.11], [1.89, 0.26, 8.77], [10.07, 6.41, 8.16], [10.35, 8.64, 10.66], [8.01, 2.67, 8.33], [12.32, 12.76, 5.28], [8.48, 11.28, 3.1], [13.48, 9.54, 6.53], [9.01, 8.33, 14.4], [9.75, 10.57, 12.82], [1.69, 9.77, 13.54], [0.04, 2.53, 5.84], [14.5, 10.74, 10.99], [11.81, 11.33, 0.06], [8.05, 1.17, 6.03], [13.59, 7.4, 9.67], [13.57, 2.03, 10.97], [5.13, 13.08, 6.7], [12.83, 7.76, 13.3], [13.8, 12.57, 2.88], [1.85, 13.1, 3.43], [2.41, 2.55, 14.53], [13.1, 5.39, 7.76], [9.11, 13.84, 2.4], [10.16, 2.68, 4.93], [1.35, 1.34, 3.53], [14.11, 13.31, 11.87], [6.71, 10.41, 1.16], [2.05, 14.27, 11.53], [2.37, 3.94, 6.57], [1.63, 4.11, 9.33], [1.38, 9.85, 5.36], [2.91, 12.22, 14.1], [7.62, 12.26, 10.12], [11.19, 9.61, 2.06], [1.42, 8.89, 1.56]]}}, "density": {"method": "The volume that VASP's r²SCAN+rVV10 gave after the learned potential's quench.", "known_error": "It was about 4% under the measured density in 32 chalcogenide glasses and films.", "g_per_cm3": 4.79}, "thermal_conductivity": {"method": "Calculated by the harmonic theory of Allen and Feldman, in r²SCAN+rVV10 without spin, by our plane-wave PAW DFT code. That relaxed the cell's atoms again at its volume, to 0.003 eV/Å, and found its force constants by perturbation theory, at 420 eV and Γ. They were interpolated to 4×4×4 wavevectors. The long-ranged forces of the Born charges are left out in this cell, where the filled and empty levels at that k-point, which may be a defect's, lie within 0.5 eV, and the levels there are smeared by 0.05 eV. A mode's diffusivity sums its couplings to the others by the heat flux, and we gave that sum's delta function a Gaussian's standard deviation of 0.39 meV, which is four spacings of the lower half of the modes. The modes have Bose–Einstein statistics, and the structure is frozen at every temperature. Anharmonicity, the long free paths of sound waves, any electrons' heat and a film's interfaces are left out.", "known_error": "It usually reads low, and it failed its check on changes. For about 35 chalcogenide glasses and films at room temperature, it gave a median of about 0.75 of the measured value, and 0.6 to 1.15 for eight in ten. Most bulk selenides read about 0.7, as did Ge₂Sb₂Te₅, the best-measured film, while one laboratory's films and two Te-rich glasses mostly read high. It followed the changes among bulk Ge–Ga–Se glasses, but among like tellurides it did worse than assuming none. Other temperatures are unchecked, and many such glasses soften or crystallise below 600 K.", "cautions": ["Some of these results are doubtful; see the notes after them."], "at_300_k_w_per_m_k": 0.153, "along_x_y_and_z_at_300_k_w_per_m_k": [0.165, 0.134, 0.161], "by_temperature_w_per_m_k": {"100 K": 0.136, "150 K": 0.145, "200 K": 0.149, "250 K": 0.152, "300 K": 0.153, "400 K": 0.155, "500 K": 0.155, "600 K": 0.156}, "notes_on_the_results": {"cautions": ["In this cell, some interpolated modes away from Γ are imaginary, and are left out."]}}, "notes_on_the_results": {"caution": ["Some or all of this glass's cells have partly unmixed, into domains about as wide as a cell. So the values can depend on the cell's size, and needn't be a uniform glass's. "]}, "run_times": ["r²SCAN+rVV10 relaxation, perturbation theory and Allen–Feldman sums in our DFT code (104 atoms): 3,803 s on 16 vCPUs (AMD EPYC)."]}